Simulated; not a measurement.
{"formula": "SiH2Cl6", "space_group": "C2/c", "property": "effective masses", "method": {"name": "r²SCAN+rVV10 without spin–orbit coupling or phonons, as the bare bands' conductivity masses, averaged over each edge's carriers at 300 K", "program": "The DFT code and BoltzTraP2 26.3.1"}, "notes": ["A carrier's mass is the harmonic mean over directions.", "The distance to the next band is the least at one k-point, among the states within 0.1 eV of the edge.", "Coordinates of k are in the reciprocal axes of the conventional cell.", "The remaining notes are on the crystal's structure and ground state.", "In a crystal of molecules, the gap in r²SCAN+rVV10 was typically 35 to 45% narrower than by G₀W₀ in our tests."], "caution": "Some of these results are doubtful; see the notes after them.", "structure": {"cell": {"a": 11.944, "b": 15.023, "c": 5.279, "beta": 116.77}, "sites": [["Si", "4e", 0, 0.1761, 0.25], ["H", "8f", 0.143, 0.4799, 0.289], ["Cl", "8f", 0.1088, 0.0978, 0.1394], ["Cl", "8f", 0.1106, 0.2533, 0.5825], ["Cl", "8f", 0.1416, 0.4239, 0.0979]], "relaxed_in": "r²SCAN+rVV10", "starting_structure": "a calculated one from the Alexandria database"}, "values": {"electron_mass_mₑ": 0.8, "electron_masses_by_direction_mₑ": {"at 28° from the normal to the ab plane": 0.66, "along b": 0.87, "at 10° from [10−1]": 0.92}, "electron_density_of_states_mass_mₑ": 0.76, "effective_density_of_conduction_states_at_300_K_per_cm3": 1.7e+19, "conduction_bottom_at": "Γ", "distance_to_the_next_conduction_band_eV": 0.49, "hole_mass_mₑ": 7.7, "hole_masses_by_direction_mₑ": {"at 3° from the normal to the ab plane": 4.5, "along b": 11, "at 3° from a": 12}, "hole_density_of_states_mass_mₑ": 14, "effective_density_of_valence_states_at_300_K_per_cm3": 1.3e+21, "valence_top_at": "near k = (0.33, 0, −0.46)", "distance_to_the_next_valence_band_eV": 0.0}, "ground_state": {"method": "r²SCAN+rVV10", "program": "dft", "energy_above_hull_meV_per_atom": 8, "magnetic_order": "none"}, "notes_on_the_results": {"on_the_method": {"known_error": "We have no test on crystals of molecules or on bands as narrow as its holes', whose masses depend strongly on the functional, and whose real carriers often hop as small polarons."}}, "run_times": {"this_property": ["r²SCAN+rVV10 single point with band energies, 5 runs (18 atoms, 36 k-points): from 11 s (bands at 46 k-points) to 24 s (bands at 280 k-points) on 16 vCPUs (Intel Xeon), summing to 94 s.", "r²SCAN+rVV10 single point with band energies (18 atoms, 36 k-points, bands at 1 k-point): 30 s on 4 vCPUs (Intel Xeon).", "BoltzTraP2, band interpolation and Boltzmann transport (18 atoms, 13 bands, 547 irreducible k-points): 6 s on 4 vCPUs (AMD EPYC).", "Together these used 27 vCPU-minutes."]}}